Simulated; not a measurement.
{"subject": "Diffusion of one Ag adatom on one layer of pseudomorphic Ag on W(110)", "series": ["Adatoms on one layer of pseudomorphic Ag on W(110), in which the adatom changes", "Ag adatoms on W(110), with a pseudomorphic cap beneath them, in which the cap changes"], "substrate": "The cell has Ag₁₆W₄₈ and one adatom, in 10.95 × 10.95 Å at 109°, and is 22.2 Å high. It was cut from the bcc crystal (a = 3.162 Å in r²SCAN+rVV10), with close-packed rows along x, and its lowest 32 atoms are held. The added element's arrangement is a chosen model, begun on the sites that continue the metal's own stacking, and wasn't compared with others, such as mixed, clustered or misfitted ones. The clean slab was relaxed in each semilocal method, also from one random shake, after which it distorted by up to 0.31 Å in PBEsol (which lowers the cell by 0.06 eV) and by up to 0.29 Å in RPBE (which lowers the cell by 0.02 eV). Each method keeps its own lowest structure, and the others' began from r²SCAN+rVV10's. No other reconstruction was tried, whatever the real face does.", "method": {"r²SCAN+rVV10": "Plane-wave PAW in the DFT code, with a cutoff of 450 eV (the middle of a smooth one), 3 × 3 k-points centred on Γ, Gaussian smearing of 0.15 eV extrapolated to zero, and a dipole correction. Sites and saddles were run without spin, unless a test of each found a lower magnetic state. Each site and saddle is converged to 0.03 eV/Å on DFT's own forces, and each saddle's DFT curvature along its path is negative or nearly zero, unless a doubt says otherwise. Forces had an SCF tolerance of 1e-6 eV an atom, which is looser than the default. Each energy had the default, and the program's search for lower electronic states.", "PBEsol": "Converged in the same way at its own lattice constant (-0.2%), with a cutoff of 420 eV. Its points began at r²SCAN+rVV10's, and it had no search of its own for other sites or paths.", "RPBE": "Converged in the same way at its own lattice constant (+1.1%), with a cutoff of 420 eV. Its points began at r²SCAN+rVV10's, and it had no search of its own for other sites or paths.", "search": "The learned potential PET-MAD-S v1.6.0 and then PET-OMAD-S v1.0.0, corrected to this case's 13 r²SCAN+rVV10 points, proposed the structures. From 6 unlike places it found 1 site and traced 3 paths between sites, and 6 exchanges with one surface atom, of which DFT followed the lowest if it came within about 0.6 eV of the hops. Every energy here is DFT's, but which sites a saddle joins, and the stability of each point in other directions, rest on that corrected potential. An exchange that DFT didn't follow can still end far below the adatom's lowest site.", "left_out": "The energies have no zero-point or thermal part, and no spin–orbit coupling. The cell is neutral, and the surface has no defects but those named."}, "known_errors": ["No measurement on a strained, capped, alloyed or partly covered metal was compared. Against 87 measured barriers on flat faces, mostly of metals, r²SCAN+rVV10's median error is 26% (0.08 eV), more often too high than too low, which misses our mark of 20%. Between cases that share an adatom or a substrate and differ by over 0.1 eV, it has the right order in 169 of 186 pairs, with a mean error of 47% of the mean difference. The measurements have errors too, and those of different laboratories sometimes differ severalfold. On the 67 that all three have, the median errors are 25% in r²SCAN+rVV10, 26% in PBEsol and 19% in RPBE.", "Against 26 measured adsorption energies of metal atoms, nearly all on metals, r²SCAN+rVV10's median error is 26% (0.53 eV; always guessing the measured median gives 15%), and it binds too strongly in 21. That misses our mark of 10%.", "A harder search from other starts, begun on another potential, was made for 24 random cases of this sort. It changed none of 31 barriers by over 0.03 eV, and 2 more had a value in only one of the searches. Rearranged structures are only met by chance, and it met one over 0.1 eV below the usual search's lowest in 1 of those cases. In one its lowest site was 1.6 eV (20%) higher.", "In 15 random cases on flat metals, two more layers with a finer k-mesh and more vacuum changed barriers by a mean of 0.01 eV (2% of their mean size) and at most 0.03 eV, and adsorption energies by a mean of 0.04 eV (1% or less of their mean size) and at most 0.14 eV. In 1 case the larger cell gave no barrier. In one more the two cells' lowest sites were unlike structures, 2.8 eV apart.", "In 11 random cases on flat metals, a wider cell changed barriers by a mean of 0.01 eV (3% of their mean size) and at most 0.07 eV, and adsorption energies by a mean of 0.04 eV (1% of their mean size) and at most 0.11 eV. In one more the two cells' lowest sites were unlike structures, 1.1 eV apart."], "meanings": "An adsorption energy is from the clean slab and the free atom, and is negative where the atom binds. A barrier for hopping is the highest saddle on the lowest route that was found from the adatom's lowest site to a copy of it, less that site's energy. A structure counts as rearranged, and not as a site, if an atom of the slab has left its place, or if the adatom lies over 2 Å below where it would touch the slab from above (by covalent radii).", "doubts": ["Some of these results are doubtful; see the notes after them."], "energies_eV": {"barrier for hopping, in the easiest direction": {"r²SCAN+rVV10": 0.235, "PBEsol": 0.25, "RPBE": 0.163}, "adsorption energy": {"r²SCAN+rVV10": -2.722, "PBEsol": -2.598, "RPBE": -1.771}}, "agreement_between_methods": ["The barrier for hopping spans 0.087 eV among these 3 methods, or 40% of their mean size.", "The adsorption energy spans 0.951 eV among these 3 methods, or 40% of their mean size.", "They agree on the sign of each energy that more than one of them gives."], "rates_per_second": {"about": "At 25, 100, 250 and 400 °C, for crossing one copy of that saddle from the site that its barrier counts from, by transition-state theory with no tunnelling or recrossing. Every method takes r²SCAN+rVV10's prefactors, which treat the adatom alone, on a held slab, as a quantum harmonic oscillator. The prefactors haven't been checked against measurements, and an error of 0.1 eV in a barrier changes a rate 49-fold at 25 °C and 5.6-fold at 400 °C.", "hopping, in the easiest direction": {"prefactor": "1.5e12, 1.5e12, 1.4e12, 1.4e12 (from vibrations of 1.4, 2.5 and 3.7 THz at the site, and 2.2 and 3.9 THz across the saddle)", "note": "The barrier is under 3 kT from 400 °C in RPBE. The motion is then no longer by separate hops, and the rate is only a scale.", "r²SCAN+rVV10": "1.5e8, 9.7e8, 7.9e9, 2.5e10", "PBEsol": "8.6e7, 6.1e8, 5.7e9, 1.9e10", "RPBE": "2.5e9, 9.1e9, 3.9e10, 8.7e10", "fastest_over_slowest": "30, 15, 6.9, 4.5"}}, "routes_in_r²SCAN+rVV10": {"barrier for hopping, in the easiest direction": "Routes of this height span the whole plane. On the corrected potential one of them has 2 moves, of 2.4 and 0.5 Å, and advances by (-2.7, 0.0) Å."}, "sites_and_saddles_in_r²SCAN+rVV10": {"lowest site": {"place": "0.2 Å from a long bridge (the lattice's own site)", "nearest_neighbours_A": "2 Ag at 2.68, 1 Ag at 2.89, 1 Ag at 2.92", "height_over_the_clean_slab's_outermost_atom_A": 2.03, "most_displaced_atom_of_the_slab": "Ag, by 0.31 Å", "adatom's_Bader_charge_e": -0.01, "adatom's_Hirshfeld_moment_muB": 0.0, "change_in_the_work_function_eV": -0.18, "atoms_around_the_adatom_A": "Ag 0.00 0.00 0.00; Ag -1.02 -1.38 -2.07; Ag 0.96 1.42 -2.07; Ag 1.72 -1.22 -1.97; Ag -1.78 1.26 -1.95; Ag -0.02 -3.92 -2.02; Ag 3.69 1.33 -2.02; W -0.20 0.14 -4.41; Ag -3.74 -1.30 -2.02; Ag -0.03 3.96 -2.02"}, "saddle of the hop": {"energy_over_the_lowest_site_eV": 0.235, "place": "a short bridge", "nearest_neighbours_A": "2 Ag at 2.65", "height_over_the_clean_slab's_outermost_atom_A": 2.15, "most_displaced_atom_of_the_slab": "Ag, by 0.15 Å", "adatom's_Bader_charge_e": 0.0, "adatom's_Hirshfeld_moment_muB": 0.0, "change_in_the_work_function_eV": -0.22, "adatom's_rough_share_of_the_motion_along_the_path": 0.94, "atoms_around_the_adatom_A": "Ag 0.00 0.00 0.00; Ag -1.42 0.07 -2.24; Ag 1.42 -0.07 -2.24; Ag -0.43 -2.47 -2.05; Ag 0.44 2.47 -2.05; Ag -2.30 2.66 -2.13; Ag 2.31 -2.65 -2.13"}}, "clean_surface": {"work_function_eV": {"r²SCAN+rVV10": 4.54, "PBEsol": 4.6, "RPBE": 4.26}, "top_layer's_d_band_centre_from_the_Fermi_level_eV": {"r²SCAN+rVV10": {"Ag": -4.52}}}, "free_atom": {"moment_muB": {"r²SCAN+rVV10": 1.0, "PBEsol": 1.0, "RPBE": 1.0}}, "notes_on_the_results": {"doubts": ["The clean slab takes another structure in PBEsol and RPBE than in r²SCAN+rVV10, so their values are for unlike surfaces."]}, "run_times": ["r²SCAN+rVV10 relaxation of a bulk metal in the DFT code (1 atoms): 9 s on 8 vCPUs (AMD EPYC).", "r²SCAN+rVV10 relaxation of a clean slab (64 atoms): 384 s on 16 vCPUs (AMD EPYC).", "search for sites and paths on the learned potential PET-MAD-S v1.6.0 (65 atoms): 182 s on 8 vCPUs (AMD EPYC).", "r²SCAN+rVV10 single points that steer the search in the DFT code, 2 runs (65 atoms): 85 to 183 s each on 16 vCPUs (Intel Xeon).", "search for sites and paths on the learned potential PET-OMAD-S v1.0.0, corrected to the DFT points so far, 2 runs (65 atoms): 122 to 298 s each on 8 vCPUs (Intel Xeon).", "r²SCAN+rVV10 points that settle a minimum, and its search for lower states, in the DFT code, 2 runs (65 atoms): 560 to 675 s each on 16 vCPUs (Intel Xeon, Intel Xeon 6975P-C).", "r²SCAN+rVV10 points that settle a saddle, and its search for lower states, in the DFT code (65 atoms): 986 s on 16 vCPUs (AMD EPYC 9755).", "r²SCAN+rVV10 single point of a clean slab, with the search for lower states, in the DFT code (64 atoms): 470 s on 16 vCPUs (AMD EPYC).", "r²SCAN+rVV10 states of a free atom in the DFT code (1 atoms): 28 s on 8 vCPUs (AMD EPYC).", "r²SCAN+rVV10 single points for the adatom's vibrations in the DFT code, 2 runs (65 atoms): 233 to 252 s each on 16 vCPUs (Intel Xeon).", "PBEsol relaxation of a bulk metal in the DFT code (1 atoms): 8 s on 8 vCPUs (AMD EPYC).", "PBEsol relaxation of a clean slab, 2 runs (64 atoms): 21 to 218 s each on 16 vCPUs (AMD EPYC).", "PBEsol single point of a clean slab, with the search for lower states, in the DFT code (64 atoms): 942 s on 16 vCPUs (Intel Xeon).", "PBEsol states of a free atom in the DFT code (1 atoms): 9 s on 8 vCPUs (AMD EPYC).", "PBEsol points that settle a minimum, and its search for lower states, in the DFT code (65 atoms): 455 s on 16 vCPUs (AMD EPYC 9755).", "PBEsol points that settle a saddle, and its search for lower states, in the DFT code (65 atoms): 483 s on 16 vCPUs (Intel Xeon).", "RPBE relaxation of a bulk metal in the DFT code (1 atoms): 7 s on 8 vCPUs (AMD EPYC).", "RPBE relaxation of a clean slab, 2 runs (64 atoms): 26 to 235 s each on 16 vCPUs (AMD EPYC).", "RPBE single point of a clean slab, with the search for lower states, in the DFT code (64 atoms): 835 s on 16 vCPUs (Intel Xeon).", "RPBE states of a free atom in the DFT code (1 atoms): 10 s on 8 vCPUs (AMD EPYC).", "RPBE points that settle a minimum, and its search for lower states, in the DFT code (65 atoms): 261 s on 16 vCPUs (Intel Xeon).", "RPBE points that settle a saddle, and its search for lower states, in the DFT code (65 atoms): 384 s on 16 vCPUs (AMD EPYC)."]}